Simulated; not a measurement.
{"formula": "EuGe2", "space_group": "Cmmm", "property": "Mössbauer parameters", "of": {"nucleus": "151Eu"}, "method": {"name": "r²SCAN", "program": "dft", "known_error": "In our tests its isomer shifts missed 26 measured ones by 1.3 mm/s on average, of a range of 14."}, "notes": ["The parameters are for atoms at rest. Velocities are for the γ ray of 21.54 keV. The coupling is eQVzz, for the ground level's tabulated quadrupole moment Q of +903 mb (Stone, IAEA, INDC(NDS)-0833, 2021).", "The isomer shift is against EuF₃, from the density at the nucleus by a straight line that is fitted to the measured shifts of 26 sites. It spreads the shifts of Eu(II) about half as widely again as they are measured. For Eu(III) it has held only in oxides and a fluoride. Beside Cl and Br, r²SCAN left that ion partly divalent, and its shift 4 mm/s too low. We haven't compared this nucleus's calculated couplings with measured ones.", "Spin–orbit coupling is left out, which can move the gradients at and beside Eu. In our tests it moved some heavy elements' by next to nothing, and Bi's in Bi₂Se₃ by over half.", "The gradients are those of the magnetic state, whose order, uneven filling of the orbitals or slight distortion can give a site a gradient or an asymmetry that the structure's symmetry forbids.", "In a metal, Eu that is really trivalent or of intermediate valence can come out too nearly divalent, with a shift that is several mm/s too low.", "The remaining notes are on the crystal's structure and ground state.", "r²SCAN puts Eu's filled 4f levels too high, which narrows the gap of a compound of divalent Eu or closes it, and its volume can be 5% too small.", "r²SCAN can choose the wrong magnetic order in a metal."], "structure": {"cell": {"a": 4.565, "b": 7.216, "c": 4.297}, "sites": [["Eu", "2a", 0, 0, 0], ["Ge", "4j", 0, 0.3275, 0.5]], "relaxed_in": "r²SCAN", "starting_structure": "a calculated one from the Materials Project"}, "values": {"sites": {"Eu": {"isomer_shift_mm_per_s": -10.0, "quadrupole_coupling_mm_per_s": -6.04, "Vzz_1e21_V_per_m2": -4.81, "asymmetry": 0.75, "Vzz_axis": "along b"}}}, "ground_state": {"method": "r²SCAN", "program": "dft", "energy_above_hull_meV_per_atom": 54, "magnetic_order": "antiferromagnetic"}, "notes_on_the_results": {"notes": ["No hyperfine field is given, since in our tests at Eu and Gd its contact part was 3 to 8 times the whole measured field.", "The remaining notes are on the crystal's structure and ground state.", "The crystal's relaxation began in space group P-3m1 with 3 atoms in the primitive cell, and didn't keep that symmetry.", "The crystal lies 54 meV per atom above another structure of this formula, one from the Materials Project in space group P-3m1."]}, "run_times": {"this_property": ["r²SCAN single point with electric field gradients, 2 runs (6 atoms, spin-polarised): 29 s (1,320 k-points) and 39 s (2,704 k-points) on 16 vCPUs (AMD EPYC)."]}}